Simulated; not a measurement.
{"formula": "Hg2ZnBr6", "space_group": "C2/c", "property": "orbital make-up of the electronic states", "method": {"name": "r²SCAN+rVV10, with Löwdin's projections of the states", "program": "our DFT code", "known_error": "In our tests on 61 crystals, our DFT code and VASP agreed within 0.05 eV on a centre and 1 point on a share nine times in ten, but another choice of orbitals often changes a share by 10 to 60% of itself, and typically moves a centre by 0.1 eV, or by 0.3 for an early metal's d and 0.7 for a metal's p."}, "notes": ["Our DFT code projects the states on free atoms' orbitals, made orthogonal by Löwdin's method, and our own script averages over energy, so counts and shares are approximate.", "A shell's centre is the mean energy of the middle 80% of its filled states, over all its element's atoms, and its marks are the means around their 10% and 90% points. Its count includes its share of the bonds, so a formally empty shell has one too.", "In our tests against measurement (in arXiv:1505.05245 and arXiv:2007.11150), r²SCAN put the d states of Zn and Cd 1.6 to 3.2 eV too high.", "Energies are from the valence-band top, and states are counted down to −17 eV. A shell may have gaps between its marks, so its centre is a mean and needn't be a level. Weight in a distant band can pull a mark far out, and the centre too.", "The shares of the highest filled and the lowest empty state are means over any states that are degenerate with them. Those within 0.3 eV can differ, since a flatter band nearby can outweigh that state.", "These states are calculated without spin–orbit coupling, which would split Br 4p and Hg 5d.", "The remaining notes are on the crystal's structure and ground state.", "The gap of a halide in r²SCAN+rVV10 is typically 25 to 35% too narrow, by our tests."], "caution": "Some of these results are doubtful; see the notes after them.", "structure": {"cell": {"a": 14.6, "b": 13.881, "c": 6.42, "beta": 121.02}, "sites": [["Hg", "8f", 0.2151, 0.0926, 0.442], ["Zn", "4e", 0, 0.3195, 0.25], ["Br", "8f", 0.1206, 0.4171, 0.6103], ["Br", "8f", 0.116, 0.2501, 0.1339], ["Br", "8f", 0.124, 0.0835, 0.6863]], "relaxed_in": "r²SCAN+rVV10", "starting_structure": "a calculated one from the Alexandria database"}, "values": {"filled_shells": {"Hg 5d": {"electrons_per_atom": 10.0, "centre_eV": -5.63, "lower_mark_eV": -6.2, "upper_mark_eV": -4.4}, "Zn 3d": {"electrons_per_atom": 10.0, "centre_eV": -5.72, "lower_mark_eV": -6.0, "upper_mark_eV": -5.0}, "Br 4p": {"electrons_per_atom": 5.5, "centre_eV": -1.62, "lower_mark_eV": -4.3, "upper_mark_eV": -0.4}}, "shares_within_0.3_eV_of_the_valence_band_top_percent": {"Br 4p": 92, "Hg 5d": 7, "the rest": 1}, "shares_within_0.3_eV_of_the_conduction_band_bottom_percent": {"Br 4p": 37, "Hg 5d": 1, "the rest": 62}, "shares_of_the_highest_filled_state_percent": {"Br 4p": 90, "Hg 5d": 9, "the rest": 1}, "shares_of_the_lowest_empty_state_percent": {"Br 4p": 34, "Hg 5d": 2, "the rest": 64}}, "ground_state": {"method": "r²SCAN+rVV10", "program": "our DFT code", "energy_above_hull_meV_per_atom": 34, "magnetic_order": "none"}, "notes_on_the_results": {"notes": ["The rest of the states lies in shells that aren't named, such as most elements' outer s, or in no orbital, as between the atoms. At the conduction-band bottom it is so large that the named shells are a poor description. Most metals' empty p shells aren't projected on, so their neighbours' counts and shares take in part of that weight.", "The remaining notes are on the crystal's structure and ground state.", "The crystal's relaxation moved far from the starting structure."]}, "run_times": {"this_property": ["Our DFT code, r²SCAN+rVV10 single point with density of states (18 atoms, 45 k-points, 360-point k-mesh for the density of states): 73 s on 16 vCPUs (Intel Xeon)."]}}